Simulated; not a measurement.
{"material": "amorphous SiO₂/largely crystalline HfO₂ with an oxide layer of 50% Dy and 50% Lu", "family": "dipole layers between amorphous silica and largely crystalline hafnia", "design": {"dopant": "Lu", "codopant": "Dy", "share": 50}, "added_cations_1e14_per_cm2": {"Dy": 3.63, "Lu": 3.63}, "method": "Learned potentials made this structure. NEP89 quenched the two films, and PET-MAD relaxed them, and then, with every mass set to 25 u, melted the middle of the stack at 5000 K, held it at 3200 K for 4.5 ps, cooled it to 1400 K in 9 ps and then to 100 K, and relaxed it. r²SCAN in our DFT code at 500 eV (PAW, Γ point, dipole correction) then relaxed it for up to 12 steps, towards 0.12 eV/Å. Atoms tagged 0 stayed where the potentials put them, and those tagged 2 moved as one body. The undoped stacks' and crystalline oxides' values were calculated beforehand in our DFT code, with the same PAW files. A threshold shift is the vacuum step of a blank, which is the same stack with a layer of HfO₂, less this stack's. The learned potential is poor for open 4f shells, so it melted Y in place of Dy, and only the DFT relaxation tells the two apart. There Dy is trivalent, with its 4f electrons held in the core, so their levels are left out of the gap.", "check_against_measurements": "This method missed its check: for six elements, differences between mean shifts were 0.32 V off, where 0.25 was allowed and predicting no change gives 0.44. That supports a large change's direction, and not its size. The other quantities are unchecked. Measured with Dy alone, in other stacks: about −0.25 V from a 1 nm cap, of which an unknown share reached the interface (Van Elshocht et al., Journal of Vacuum Science and Technology B 27, 209, 2009). No measured shift was compared for Lu.", "limits": "There is no silicon channel, gate metal or fixed charge, and the layer was put at the interface by hand. The potentials have no explicit long-range electrostatics. PET-MAD's energies favour large dipoles more than r²SCAN's do, so it probably exaggerates differences between layers. The slab's free faces can set its gap. The melt's height is fixed by an assumed volume for each oxide, which the added thickness mostly repeats.", "note": "This is one small glass. Its step scatters from glass to glass by 0.6 to 1.2 V, depending on the layer, so only the mean of many is a prediction. A state's shares are as our DFT code divides it among the atoms, and another division would give other shares.", "caution": "Some of these results are doubtful; see the notes after them.", "zero_of_the_shifts": "The blank only adds HfO₂ to HfO₂, which should shift nothing, yet its vacuum step lies 0.26 ± 0.05 V from that of the stack with no layer, for an unknown cause. So the zero of these shifts is unsure by about that much, and those from the blank were mostly more negative than the measured ones.", "threshold_shift_of_all_cells_V": {"mean": -0.386, "standard_error": 0.072, "cells": 128, "mean_from_the_stack_with_no_layer": -0.121}, "r2SCAN": {"vacuum_step_hafnia_less_silica_eV": -1.398, "slab_gap_eV": 4.087, "highest_filled_state_shares": {"Si": 0.01, "O": 0.93, "Hf": 0.04, "Lu": 0.02, "Dy": 0.01}, "lowest_empty_state_shares": {"Si": 0.0, "O": 0.4, "Hf": 0.6, "Lu": 0.0, "Dy": 0.0}, "threshold_shift_V": -0.744, "largest_force_left_eV_per_angstrom": 0.077, "dopants": {"Dy": {"effective_coordination_number": 5.14, "oxygen_bond_angstrom": 2.258, "share_of_its_oxygens_on_Si": 0.53, "share_of_its_oxygens_on_Hf": 0.53}, "Lu": {"effective_coordination_number": 4.86, "oxygen_bond_angstrom": 2.182, "share_of_its_oxygens_on_Si": 0.73, "share_of_its_oxygens_on_Hf": 0.07}}, "Si_O_Si_bridges": 39, "oxygens_on_one_Si": 18, "O_O_bonds": 0}, "structure_from_the_learned_potentials": {"cell_angstrom": [10.5, 10.5, 29.0], "elements": "Si Si O O O Si O Si Si O O Si O O Si O O O O O O Si O O Si Si Si Si O O O Si O O O O Si O Si O O O O O Si O O O Si O O Si O Si O O Si O O O Si O Si O O O O O Si O Si O Hf O Hf O O O O O O O O O Hf Hf Hf Hf O O O O O O O Hf Hf Hf O O O O O Hf Hf O O O O Hf O Hf O O O Hf O Hf Hf O Hf O O Hf O O O O Hf Hf Hf O Hf O O O O O Hf O Hf O O O Lu O Dy O O Lu Lu O Dy Dy O O O O O O Lu Dy O O", "tags": "11010011101110000100101101000010011000100000001101111100010111110011101111111111112121212122211211222122222122221212212212121221212111212111122211111111111111111111", "positions_angstrom": [[10.156, 0.725, 13.738], [5.481, 4.897, 12.096], [6.332, 1.3, 5.267], [4.34, 4.214, 11.012], [5.314, 8.679, 8.474], [4.929, 1.329, 6.121], [2.46, 9.283, 11.805], [7.613, 5.434, 9.771], [0.501, 8.033, 16.286], [9.841, 3.925, 6.994], [5.742, 2.719, 9.623], [6.325, 1.688, 10.75], [1.856, 3.046, 11.451], [1.359, 10.039, 5.514], [8.41, 9.022, 7.461], [3.289, 8.158, 5.694], [5.456, 6.79, 6.49], [6.764, 5.145, 11.114], [3.045, 9.826, 7.707], [9.927, 9.384, 7.032], [3.187, 6.792, 10.574], [8.284, 3.799, 7.456], [3.145, 2.348, 9.376], [7.304, 7.874, 17.733], [10.483, 0.13, 6.159], [7.876, 7.885, 16.135], [7.74, 1.018, 6.041], [6.879, 6.454, 7.185], [4.402, 2.863, 6.201], [0.426, 1.409, 7.029], [1.375, 0.647, 10.208], [3.821, 6.833, 6.473], [3.861, 0.31, 5.43], [0.542, 6.706, 15.435], [9.73, 3.963, 10.998], [8.003, 7.577, 6.856], [0.567, 2.962, 7.42], [3.082, 6.84, 7.951], [1.644, 2.273, 10.073], [7.867, 2.301, 7.028], [8.279, 9.181, 9.053], [9.19, 0.723, 5.288], [6.716, 6.516, 8.804], [3.444, 5.372, 5.847], [4.472, 10.071, 8.48], [1.948, 3.514, 6.846], [5.775, 4.031, 13.417], [3.819, 10.14, 9.986], [2.856, 9.693, 6.076], [1.221, 0.349, 13.761], [7.674, 2.28, 11.48], [2.2, 6.985, 9.331], [6.392, 8.543, 11.067], [9.005, 3.046, 12.119], [8.104, 3.951, 9.048], [0.556, 2.949, 9.038], [3.469, 4.04, 6.796], [10.022, 1.285, 15.342], [7.447, 10.14, 6.823], [7.05, 9.167, 15.504], [4.308, 3.452, 9.545], [1.563, 8.502, 9.44], [10.283, 5.495, 10.811], [8.964, 6.242, 10.194], [3.98, 4.497, 8.301], [5.157, 0.792, 7.654], [1.019, 5.825, 9.7], [6.583, 0.325, 9.88], [2.194, 9.743, 10.291], [7.414, 4.981, 6.76], [6.71, 9.199, 9.65], [7.75, 6.482, 15.433], [7.624, 6.933, 19.57], [2.387, 4.634, 13.916], [7.659, 1.405, 19.557], [5.876, 8.069, 20.01], [7.077, 1.448, 14.957], [0.88, 4.966, 18.788], [1.076, 0.125, 17.899], [1.733, 9.085, 16.116], [9.028, 5.664, 19.008], [9.314, 2.768, 20.071], [2.342, 9.61, 23.724], [4.091, 2.524, 18.069], [2.339, 2.926, 22.199], [2.279, 3.629, 18.212], [5.839, 8.175, 22.204], [8.276, 0.33, 15.925], [4.09, 6.772, 21.718], [5.778, 2.689, 20.066], [9.341, 9.606, 23.729], [7.589, 9.294, 21.912], [2.339, 1.55, 23.671], [9.332, 7.924, 20.119], [2.133, 3.35, 16.269], [4.092, 0.261, 23.296], [2.403, 9.157, 18.292], [9.494, 3.871, 18.173], [2.34, 6.8, 23.674], [0.59, 9.293, 21.909], [0.593, 6.772, 21.718], [9.262, 0.246, 19.633], [0.59, 4.043, 21.906], [5.84, 2.927, 22.199], [7.591, 0.259, 23.297], [2.337, 4.358, 23.725], [7.588, 6.774, 21.718], [2.333, 7.624, 19.944], [4.089, 1.522, 21.715], [7.59, 5.51, 23.298], [0.592, 1.522, 21.713], [9.34, 2.926, 22.198], [0.472, 2.5, 18.087], [5.841, 4.355, 23.728], [7.313, 0.273, 17.726], [4.089, 5.51, 23.3], [7.591, 1.522, 21.714], [5.804, 9.409, 18.263], [0.591, 5.509, 23.296], [9.34, 6.797, 23.672], [0.526, 1.11, 19.595], [4.09, 4.044, 21.911], [4.202, 7.941, 18.043], [9.34, 8.176, 22.203], [2.412, 10.43, 19.944], [4.093, 9.296, 21.907], [9.34, 1.546, 23.667], [3.728, 5.035, 18.619], [2.341, 8.176, 22.202], [4.045, 1.212, 19.633], [0.591, 0.261, 23.295], [6.098, 5.574, 19.36], [4.263, 6.684, 19.56], [5.864, 0.167, 19.799], [5.839, 9.604, 23.733], [4.678, 9.527, 13.354], [9.341, 4.356, 23.726], [2.344, 2.572, 20.022], [5.632, 3.866, 18.325], [9.434, 4.209, 16.221], [0.39, 6.709, 19.585], [5.841, 1.544, 23.666], [7.591, 4.044, 21.909], [5.837, 6.795, 23.674], [4.415, 8.114, 11.796], [4.063, 10.404, 17.909], [1.708, 0.988, 15.912], [0.746, 7.758, 17.924], [9.407, 8.626, 16.231], [3.279, 0.55, 12.864], [2.482, 5.114, 11.921], [3.518, 1.5, 14.702], [7.454, 4.312, 15.102], [3.958, 3.56, 14.968], [5.341, 1.298, 11.98], [7.578, 3.028, 18.134], [5.626, 4.184, 16.36], [9.953, 1.807, 12.558], [4.634, 6.169, 12.593], [0.442, 5.827, 12.252], [0.34, 4.895, 14.531], [6.587, 10.446, 13.385], [8.88, 10.212, 13.774], [8.884, 3.978, 13.446]]}, "structure_after_r2SCAN": {"cell_angstrom": [10.5, 10.5, 29.0], "elements": "Si Si O O O Si O Si Si O O Si O O Si O O O O O O Si O O Si Si Si Si O O O Si O O O O Si O Si O O O O O Si O O O Si O O Si O Si O O Si O O O Si O Si O O O O O Si O Si O Hf O Hf O O O O O O O O O Hf Hf Hf Hf O O O O O O O Hf Hf Hf O O O O O Hf Hf O O O O Hf O Hf O O O Hf O Hf Hf O Hf O O Hf O O O O Hf Hf Hf O Hf O O O O O Hf O Hf O O O Lu O Dy O O Lu Lu O Dy Dy O O O O O O Lu Dy O O", "tags": "11010011101110000100101101000010011000100000001101111100010111110011101111111111112121212122211211222122222122221212212212121221212111212111122211111111111111111111", "positions_angstrom": [[10.164, 0.732, 13.588], [5.482, 4.896, 12.047], [6.332, 1.3, 5.267], [4.346, 4.206, 10.977], [5.314, 8.679, 8.474], [4.929, 1.329, 6.121], [2.435, 9.258, 11.793], [7.616, 5.434, 9.751], [0.476, 8.064, 16.072], [9.841, 3.925, 6.994], [5.751, 2.737, 9.536], [6.32, 1.708, 10.662], [1.868, 3.059, 11.417], [1.359, 10.039, 5.514], [8.41, 9.022, 7.461], [3.289, 8.158, 5.694], [5.456, 6.79, 6.49], [6.778, 5.141, 11.098], [3.045, 9.826, 7.707], [9.927, 9.384, 7.032], [3.17, 6.813, 10.536], [8.284, 3.799, 7.456], [3.152, 2.328, 9.35], [7.255, 7.904, 17.507], [10.483, 0.13, 6.159], [7.861, 7.894, 15.925], [7.74, 1.018, 6.041], [6.879, 6.454, 7.185], [4.402, 2.863, 6.201], [0.426, 1.409, 7.029], [1.377, 0.647, 10.201], [3.821, 6.833, 6.473], [3.861, 0.31, 5.43], [0.522, 6.75, 15.207], [9.735, 3.983, 10.92], [8.003, 7.577, 6.856], [0.567, 2.962, 7.42], [3.082, 6.84, 7.951], [1.652, 2.266, 10.053], [7.867, 2.301, 7.028], [8.279, 9.181, 9.053], [9.19, 0.723, 5.288], [6.716, 6.516, 8.804], [3.444, 5.372, 5.847], [4.472, 10.071, 8.48], [1.948, 3.514, 6.846], [5.765, 4.008, 13.347], [3.808, 10.113, 9.986], [2.856, 9.693, 6.076], [1.229, 0.394, 13.65], [7.679, 2.272, 11.376], [2.178, 7.001, 9.3], [6.406, 8.603, 11.08], [9.003, 3.04, 12.006], [8.104, 3.951, 9.048], [0.556, 2.949, 9.038], [3.469, 4.04, 6.796], [9.979, 1.327, 15.167], [7.447, 10.14, 6.823], [7.046, 9.156, 15.256], [4.306, 3.442, 9.517], [1.532, 8.51, 9.411], [10.274, 5.514, 10.746], [8.957, 6.266, 10.15], [3.98, 4.497, 8.301], [5.157, 0.792, 7.654], [1.006, 5.836, 9.637], [6.564, 0.329, 9.818], [2.172, 9.73, 10.286], [7.414, 4.981, 6.76], [6.705, 9.2, 9.628], [7.753, 6.471, 15.26], [7.58, 6.965, 19.341], [2.379, 4.671, 13.823], [7.598, 1.42, 19.326], [5.832, 8.101, 19.785], [7.07, 1.428, 14.716], [0.818, 4.957, 18.657], [0.972, 0.091, 17.717], [1.708, 9.115, 15.923], [8.981, 5.716, 18.742], [9.267, 2.782, 19.855], [2.293, 9.615, 23.503], [4.038, 2.547, 17.858], [2.291, 2.931, 21.977], [2.234, 3.665, 18.042], [5.79, 8.18, 21.983], [8.245, 0.331, 15.713], [4.041, 6.776, 21.497], [5.735, 2.698, 19.856], [9.292, 9.611, 23.508], [7.541, 9.298, 21.69], [2.29, 1.555, 23.45], [9.286, 7.944, 19.903], [2.07, 3.4, 16.105], [4.043, 0.266, 23.075], [2.361, 9.165, 18.07], [9.465, 3.889, 17.996], [2.291, 6.805, 23.452], [0.541, 9.298, 21.687], [0.544, 6.778, 21.496], [9.196, 0.27, 19.435], [0.541, 4.048, 21.684], [5.791, 2.932, 21.977], [7.542, 0.264, 23.076], [2.289, 4.363, 23.504], [7.54, 6.778, 21.497], [2.286, 7.652, 19.727], [4.04, 1.527, 21.493], [7.542, 5.515, 23.076], [0.544, 1.526, 21.492], [9.292, 2.931, 21.977], [0.447, 2.495, 17.873], [5.793, 4.36, 23.506], [7.258, 0.291, 17.501], [4.041, 5.515, 23.078], [7.543, 1.527, 21.493], [5.748, 9.436, 18.028], [0.542, 5.514, 23.075], [9.292, 6.802, 23.45], [0.467, 1.116, 19.384], [4.042, 4.049, 21.689], [4.164, 7.952, 17.818], [9.292, 8.181, 21.981], [2.368, 10.444, 19.726], [4.044, 9.301, 21.686], [9.291, 1.551, 23.446], [3.685, 5.059, 18.433], [2.292, 8.181, 21.98], [3.992, 1.221, 19.412], [0.542, 0.266, 23.073], [6.053, 5.608, 19.158], [4.224, 6.718, 19.341], [5.81, 0.185, 19.57], [5.791, 9.609, 23.511], [4.703, 9.556, 13.286], [9.292, 4.361, 23.504], [2.298, 2.584, 19.821], [5.579, 3.898, 18.147], [9.426, 4.23, 16.061], [0.337, 6.735, 19.365], [5.792, 1.549, 23.444], [7.542, 4.049, 21.687], [5.789, 6.8, 23.452], [4.398, 8.127, 11.767], [4.001, 10.431, 17.692], [1.644, 1.071, 15.792], [0.73, 7.732, 17.692], [9.383, 8.639, 16.045], [3.305, 0.566, 12.801], [2.478, 5.128, 11.846], [3.484, 1.538, 14.62], [7.437, 4.301, 14.983], [3.935, 3.587, 14.868], [5.327, 1.325, 11.88], [7.536, 3.058, 17.922], [5.598, 4.241, 16.21], [9.967, 1.806, 12.401], [4.656, 6.178, 12.542], [0.426, 5.843, 12.185], [0.316, 4.9, 14.383], [6.64, 10.388, 13.14], [8.919, 10.19, 13.607], [8.86, 3.956, 13.331]]}, "notes_on_the_results": {"known_limit": "Where our DFT code holds a lanthanide's 4f shell in the core, it uses pslibrary's PAW files with an added f projector. That projector was set by agreement with VASP, so a repeat in VASP isn't wholly independent. "}, "run_times": ["melt and quench of 2 cells with the learned potential PET-MAD, 64 runs (164 atoms): 3,044 to 5,144 s each on 4 vCPUs (AMD EPYC).", "r²SCAN relaxation in our DFT code, 128 runs (164 atoms): 127 to 1,263 s each on 16 vCPUs (AMD EPYC, Intel Xeon).", "HSE06 single point in our DFT code, 4 runs (164 atoms): 567 to 900 s each on 16 vCPUs (AMD EPYC)."]}